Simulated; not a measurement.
{"title": "On bare amorphous HfO₂, one Hf atom takes 2 tfac", "sort": "removal by an acid", "process": "A model of a step in thermal atomic layer etching. Materials and reagents are varied systematically, so this pair needn't be a known or workable etch.", "surface": "bare amorphous HfO₂. The reacting atom is one of the top Hf atoms, chosen for its low coordination. It starts with 5 O as neighbours.", "notation": "Each energy is that of its equation's right side less the left, so it's negative where energy is released. What isn't in square brackets is a gas. tfac is trifluoroacetylacetonate.", "series": [{"series": "On oxides, a metal atom takes 2 tfac", "what_changes": "the surface", "here": "bare amorphous HfO₂"}, {"series": "On bare amorphous HfO₂, one Hf atom takes 2 of an anionic ligand", "what_changes": "the ligand", "here": "tfac"}, {"series": "On bare amorphous HfO₂, one Hf atom takes one tfac after another", "what_changes": "their number", "here": 2}], "method": {"slab": "The slab was cut from a glass that the learned potential PET-MAD-S 1.6 quenched from the melt, and that r²SCAN+rVV10 relaxed to zero stress. Its lower part is held, and carries three split water molecules. That potential placed the water, and annealed the slab, and r²SCAN+rVV10 then chose among several forms. For this record DFT relaxed all but the 49 held atoms of the slab's 93 (Hf₂₈H₆O₅₉), in a periodic cell of 11.05 by 10.82 Å at 92° (1.19 nm²) that is 30 Å high.", "dft": "Plane-wave PAW DFT in our DFT code, with a cutoff of 570 eV (around which the plane waves fade out), the Γ point alone, Gaussian smearing of 0.02 eV and a dipole correction. Each gas is one molecule in a box, at the same cutoff. Structures were converged on r²SCAN+rVV10's own forces, to 0.03 eV/Å unless a doubt says otherwise, by our optimiser, in which a learned potential only chooses the next point. Each energy is then a single point with a search for lower electronic states, magnetic ones included. The values in HSE06-D3(BJ), rev-vdW-DF2, RPBE and ωB97M-V are such single points on r²SCAN+rVV10's structures, and not those methods' own minima or saddles. RPBE has no dispersion term, so can put a state that dispersion binds, as it does a large adsorbed molecule, far too high.", "search": "Each changed surface was searched with the potential PET-MAD-S 1.6, learned from r²SCAN without spin, with D3(BJ) added, in 480 to 528 relaxations from random starts, short hot dynamics, ligands placed anew, hops of anions and hops of protons. Only forms in which every ligand is whole and bonded to the reacting atom, and no other metal atom has moved by over 1.6 Å, were counted. Those counts include a deeper search, from new starts and with more moves of anions, for the surface with 1 tfac on its Hf atom and 1 H on its O atoms and the surface with 2 tfac on its Hf atom and 2 H on its O atoms. Molecules' shapes and spins were searched with the learned potential OrbMol-v2. DFT relaxed the lowest one or few of each, and its own lowest is given. A lower form may exist."}, "known_errors": ["This sort missed our check against whether acetylacetone etches oxide powders continuously, a little or not at all, which tests only an order. Over 9 cases, the energy of an atom's whole removal from one flat face in r²SCAN+rVV10 put 7 of 20 like pairs (35%) in the measured order, where the mark was 75% and chance gives 50%. So these energies alone don't tell which oxides an acid etches. No other acid was tested. Split afterwards, 4 of 6 pairs of one valence were right, but only 3 of the other 14. The likely reason is that these energies lack the entropy of the gas that is used up, and so favour a metal that takes more ligands.", "A search with twice the effort and another seed led DFT to a form of one of the changed surfaces over 0.1 eV lower in 11 of 46 repeated cases (by up to 1.33 eV). Those repeats were made without any deeper search. On halides, slabs with 1.5 to 2.1 times the atoms changed 12 cases' energies by 0.076 eV on average (2.1% of their mean size), and by at most 0.22. VASP, on the same structures and where it found the same total moments, changed 26 cases' energies by 0.035 eV on average (1.3% of their mean size), and by at most 0.18. A finer k-mesh changed 24 cases' energies by 0.007 eV on average (0.2% of their mean size), and by at most 0.08.", "With two or more ligands on the atom, one search alone can miss a far lower form. ", "Molecules and crystals passed our check of the changes between like cases, against measured or tabulated enthalpies, which include the vibrations that these energies lack. r²SCAN+rVV10's mean errors, with their shares of the enthalpies' mean size, were 0.17 eV (5%) for 19 sublimations of halides, 0.10 eV (9%) for 13 gaseous dimers and adducts, 0.31 eV (33%) for 9 gas reactions that each exchange two to four F for Cl (half of it from InF₃ alone) and 0.33 eV (35%) for 4 reactions that form gaseous acetylacetonates. In the first two groups its values mostly lie above the enthalpies. On r²SCAN+rVV10's structures the four shares were 4, 8, 50 and 52% in HSE06-D3(BJ); 11, 10, 39 and 46% in rev-vdW-DF2; 43, 42, 41 and 53% in RPBE; 4, 5, 35 and 24% in ωB97M-V.", "Energies are electronic ones, extrapolated to no smearing, with no zero-point, thermal or entropy terms and no spin–orbit coupling. They hold for this slab and coverage, and the slab's size wasn't varied for this case.", "These are differences between minima. No barrier was calculated, nor any decomposition of the ligands, and each gas is the one written molecule, though some would condense or form larger ones."], "doubts": ["This is one patch of 1.2 nm² of one glass, whose sites differ from each other and from other patches'.", "Some of these results are doubtful; see the notes after them."], "values": [{"quantity": "energy to take up the last ligand from its acid", "definition": "[the surface with 1 tfac on its Hf atom and 1 H on its O atoms] + Htfac → [the surface with 2 tfac on its Hf atom and 2 H on its O atoms]", "eV": {"r²SCAN+rVV10": -1.93, "HSE06-D3(BJ)": -1.79, "rev-vdW-DF2": -1.39, "RPBE": 0.59, "ωB97M-V": -2.11}, "agreement": "The 4 methods with dispersion agree on the sign, and span 0.72 eV, or 37% of r²SCAN+rVV10's value. RPBE, without dispersion, has the opposite sign to r²SCAN+rVV10."}], "notes": ["In the search for the surface with 2 tfac on its Hf atom and 2 H on its O atoms, the learned potential met a form 0.43 eV below its own lowest, in which a ligand was no longer bonded to the reacting atom, and which DFT didn't calculate. That form was passed over, so the state may be metastable."], "states": {"about": "All of these are r²SCAN+rVV10's, unless a key names another method. An atom's number is its place in the cell, and a bonded neighbour is any atom within about 1.3 times the sum of the covalent radii. A slab's gap and edges are those of the whole thin slab at its k-points, surface states and underside included, so they aren't the material's own. The dipole is the whole cell's, and is positive where its positive end is on top. Numbers differ from state to state. Positions are those of the reacting atom, its ligands and their bonded neighbours, or of the atoms around a vacancy, with the vacuum along +z.", "each": [{"state": "the starting surface", "formula": "Hf₂₈H₆O₅₉", "bonded_neighbours_Å": {"Hf84": "O68 2.01, O83 2.01, O54 2.02, O81 2.06, O78 2.22"}, "bonds_that_tie_it_to_the_surface_Å": {"Hf84": [2.01, 2.01, 2.02, 2.06, 2.22]}, "bader_charges_e": {"Hf84": 2.67}, "gap_eV": {"r²SCAN+rVV10": 4.29, "HSE06-D3(BJ)": 5.35}, "band_edges_from_the_vacuum_eV": {"r²SCAN+rVV10": {"highest_filled": -7.09, "lowest_empty": -2.8}, "HSE06-D3(BJ)": {"highest_filled": -7.79, "lowest_empty": -2.43}}, "dipole_e_Å": -0.37}, {"state": "the surface with 1 tfac on its Hf atom and 1 H on its O atoms", "formula": "Hf₂₈C₅H₁₁O₆₁F₃", "other_starts_relaxed_by_dft_lie_higher_by_eV": [0.04, 0.09, 0.18], "bonded_neighbours_Å": {"Hf84": "O81 2.05, O68 2.06, O103 2.08, O78 2.10, O83 2.13, O54 2.16", "H108": "O82 0.96"}, "bonds_that_tie_it_to_the_surface_Å": {"Hf84": [2.05, 2.06, 2.1, 2.13, 2.16]}, "ligands'_bonds_to_metal_atoms_Å": ["tfac: O94–Hf79 2.10, O103–Hf84 2.08"], "rise_from_its_starting_place_Å": 0.11, "bader_charges_e": {"Hf84": 2.74, "O94": -1.27, "O103": -1.27, "sum over the ligands": -0.73}, "gap_eV": {"r²SCAN+rVV10": 2.93, "HSE06-D3(BJ)": 3.99}, "dipole_e_Å": 0.14}, {"state": "the surface with 2 tfac on its Hf atom and 2 H on its O atoms", "formula": "Hf₂₈C₁₀H₁₆O₆₃F₆", "other_starts_relaxed_by_dft_lie_higher_by_eV": [0.13, 0.14, 0.32], "bonded_neighbours_Å": {"Hf84": "O81 2.07, O68 2.07, O83 2.14, O78 2.17, O103 2.19, O119 2.24, O54 2.30", "H108": "O82 0.96", "H109": "O72 0.97"}, "bonds_that_tie_it_to_the_surface_Å": {"Hf84": [2.07, 2.07, 2.14, 2.17, 2.3]}, "ligands'_bonds_to_metal_atoms_Å": ["tfac: O94–Hf71 2.15, O103–Hf84 2.19", "tfac: O110–Hf79 2.18, O119–Hf84 2.24"], "rise_from_its_starting_place_Å": 0.28, "bader_charges_e": {"Hf84": 2.77, "O94": -1.26, "O103": -1.25, "O110": -1.28, "O119": -1.25, "sum over the ligands": -1.55}, "gap_eV": {"r²SCAN+rVV10": 2.82, "HSE06-D3(BJ)": 3.69}, "band_edges_from_the_vacuum_eV": {"r²SCAN+rVV10": {"highest_filled": -5.97, "lowest_empty": -3.15}, "HSE06-D3(BJ)": {"highest_filled": -6.46, "lowest_empty": -2.77}}, "dipole_e_Å": 0.35}, {"state": "Htfac", "formula": "C₅H₅O₂F₃", "bonded_neighbours_Å": {"H1": "O11 1.02"}, "bader_charges_e": {"H1": 0.65, "O11": -1.19}}]}, "notes_on_the_results": {"doubts": ["In the surface with 2 tfac on its Hf atom and 2 H on its O atoms the ligands come within 2.5 Å of their periodic images, so its energy is that of a crowded layer."]}, "run_times": ["r²SCAN+rVV10 relaxation in our DFT code, with the learned potential PET-MAD choosing the steps, 9 runs (93 to 123 atoms): 36 to 264 s each on 16 vCPUs (AMD EPYC, Intel Xeon).", "r²SCAN+rVV10 single point in our DFT code, with a search for lower electronic states, 9 runs (93 to 123 atoms): 109 to 356 s each on 16 vCPUs (AMD EPYC, Intel Xeon).", "search for low forms with the learned potential PET-MAD and D3(BJ), 6 runs (96 to 123 atoms): 1,976 to 3,079 s each on 16 vCPUs (AMD EPYC, Intel Xeon).", "search for low forms with the learned potential PET-MAD and D3(BJ) (93 atoms): 1,671 s on 32 vCPUs (AMD EPYC).", "rev-vdW-DF2 single point in our DFT code, with a search for lower electronic states, 3 runs (93 to 123 atoms): 45 to 63 s each on 16 vCPUs (AMD EPYC).", "RPBE single point in our DFT code, with a search for lower electronic states, 3 runs (93 to 123 atoms): 38 to 224 s each on 16 vCPUs (AMD EPYC, Intel Xeon).", "HSE06-D3(BJ) single point in our DFT code, with a search for lower electronic states (93 atoms): 17 s on one H200.", "ωB97M-V single point in our DFT code, with a search for lower electronic states (93 atoms): 49 s on one H200.", "HSE06-D3(BJ) single point in our DFT code, with a search for lower electronic states, 2 runs (108 to 123 atoms): 529 to 1,180 s each on 16 vCPUs (AMD EPYC, AMD EPYC 9755).", "ωB97M-V single point in our DFT code, with a search for lower electronic states, 2 runs (108 to 123 atoms): 1,906 to 2,793 s each on 16 vCPUs (AMD EPYC, Intel Xeon).", "search for a molecule's low forms with the learned potential OrbMol-v2 (15 atoms): 101 s on 8 vCPUs (AMD EPYC).", "r²SCAN+rVV10 relaxation of a molecule in our DFT code, with the learned potential OrbMol-v2 choosing the steps (15 atoms): 47 s on 16 vCPUs (AMD EPYC).", "r²SCAN+rVV10 single point of a molecule in our DFT code, with a search for lower electronic states (15 atoms): 43 s on 16 vCPUs (AMD EPYC).", "rev-vdW-DF2 single point of a molecule in our DFT code, with a search for lower electronic states (15 atoms): 20 s on 16 vCPUs (AMD EPYC).", "RPBE single point of a molecule in our DFT code, with a search for lower electronic states (15 atoms): 10 s on 16 vCPUs (AMD EPYC).", "HSE06-D3(BJ) single point of a molecule in our DFT code, with a search for lower electronic states (15 atoms): 19 s on one H200.", "ωB97M-V single point of a molecule in our DFT code, with a search for lower electronic states (15 atoms): 22 s on one H200."]}